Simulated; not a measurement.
{"formula": "Mg2Ru2Ga", "space_group": "P4/mbm", "property": "magnetic ground state among collinear orders", "method": {"name": "r²SCAN", "program": "dft", "known_error": "On metals with no moment on V to Ni or in an f shell in our tests, it told rightly whether a magnet has a net moment or is an antiferromagnet in 4 of 7, gave moments to 7 of 18 that have no magnetic order, and made weak magnets' moments several times too large. Its competing phases and elements may have used any of our builds. Put on one zero, their energies agreed within 0.13 meV per atom in nine of ten, but about one magnetic run in fifty ended in another state."}, "notes": ["The moments are spins alone, and a site's is that within a sphere whose radius is about 0.4 of its atom's shortest bond.", "r²SCAN can give a metal moments that are too large, or that the real one lacks, and can choose the wrong order."], "caution": "Some of these results are doubtful; see the notes after them.", "structure": {"cell": {"a": 6.314, "c": 4.217}, "sites": [["Mg", "4g", 0.1661, 0.6661, 0], ["Ru", "4h", 0.3646, 0.8646, 0.5], ["Ga", "2b", 0, 0, 0.5]], "relaxed_in": "r²SCAN", "starting_structure": "a calculated one from the Alexandria database"}, "values": {"magnetic_order": "ferromagnetic", "kind_of_order_is_decided_in_this_method": true, "net_moment_μB_per_formula_unit": 1.5, "magnetisation_T": 0.21, "site_moments_μB": {"Ru": 0.73}, "spin_polarisation_at_fermi_level_percent": -30, "list_of_orders": [{"order": "parallel spins", "energy_meV_per_magnetic_atom": 0}, {"order": "spins opposed in all of the Ru–Ru pairs at 4.22 Å", "energy_meV_per_magnetic_atom": 4.6}, {"order": "no moments", "energy_meV_per_magnetic_atom": 13.7}]}, "ground_state": {"method": "r²SCAN", "program": "dft", "energy_above_hull_meV_per_atom": 68}, "notes_on_the_results": {"notes": ["By their coarse meshes of k-points, the list's energies can be several meV off.", "The polarisation is averaged over about 0.1 eV, and is negative since it favours the minority spin.", "This is the lowest state found from 12 collinear starts. The list's distances and energies, per Ru, are from rougher runs with fewer k-points, on the structure relaxed from parallel spins. With the two compared states relaxed and with the full k-points, the best other state lies 6.6 meV per Ru higher.", "The ground state leaves out spin–orbit coupling, which is strong on Ru, and can change or remove the moments, and with them the order and any gap."]}}